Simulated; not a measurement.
{"fragment": "CH2CCHC", "formula": "C4H3", "covered_by": "O*, 10 in the cell, or 9.8 a nm²", "face": "Ru(0001)", "about": "Part of a network of reactions for the thermal atomic layer deposition of Ru on itself. The slab was cut from the crystal at rev-vdW-DF2's lattice (a = 2.711, c = 4.276 Å), and is 6.4 Å thick, with its lowest 50% of atoms held. In rev-vdW-DF2's tests of this slab with Cl, CO and an adatom, a finer k-mesh than the energies' moved an energy of adsorption by up to 0.01 eV (0.5%), a wider cell (where the site was the same) by 0.01 eV (0.6%), and more held layers by 0.07 eV (3.3%), where the percentages are of those energies' mean size.", "method": "Plane-wave PAW DFT in our DFT code. rev-vdW-DF2 made the structures and vibrations, from starts that learned potentials proposed, and r²SCAN+rVV10, optB88-vdW and RPBE are single points on those structures. optB88-vdW is close kin to rev-vdW-DF2, so their agreement shows little. RPBE has no dispersion, so it binds large fragments too weakly, to the slab and to each other. A star marks what is adsorbed. Energies are electronic, with no zero-point energy unless they say so. PET-MAD ran with D3 dispersion. The slab is Ru64, with its lowest 32 atoms held, in a cell of 1.02 nm² by 25 Å, with a dipole correction. Its k-mesh is 2×2 shifted for structures and 3×3 shifted for energies, which are extrapolated from a Gaussian smearing of 0.2 eV. Each energy had a search for lower electronic states. rev-vdW-DF2's also tested for a magnet, and the other methods have spin only where it found one. In a bond or a structure the slab's atoms are marked (s) and the layer's (l), and z is from the slab's highest atom under the layer alone. Atoms count as bonded within 1.22 times the sum of their covalent radii plus 0.1 Å, and hollows of different stacking aren't told apart. Wavenumbers are with the slab held still, so by the reduced mass the stretch of a bond to one of its atoms is too low, by up to about half where that atom is much the lighter. The layer is held still too, so the stretch of a heavy atom's bond to one of its light atoms can be several times too low. The layer's copies are spectators, and whatever the equation names is added to them. Every structure has that same count, which stay whole on the slab but are arranged anew, and its energy is taken against the layer alone, as its own search arranged it, which needn't be the lowest way. What is added can squeeze the spectators into the rest of a small cell, which can cost more than on a wide face at this coverage. Only a metal atom that is added, bare or in a complex, may bond to spectators, and not if one of its ligands is their like. Any other bond to one counts as another species, and so as another step. Whether such a layer would form, or last at a process's temperature, isn't tested here.", "the_layer_alone_in_rev-vdW-DF2": {"copies_by_their_bonds": {"O to 3 Ru": 10}}, "known_errors": ["Against 9 binding energies of H, O and small molecules on Ru, Rh and Ir, derived from measurements, the mean absolute error was 0.33 eV (29% of the mean size) in rev-vdW-DF2, 0.49 (43%) in r²SCAN+rVV10, 0.33 (29%) in optB88-vdW and 0.29 (25%) in RPBE. In rev-vdW-DF2, all of them were too strong. RPBE's error is mostly that of NH₃ and two alkanes, which it binds too weakly or not at all. In rev-vdW-DF2, 7 differences between them of over 0.2 eV (0.61 on average) were 25% off, and 100% had the right sign. So rev-vdW-DF2 missed our pass mark (0.2 eV and 25%, with differences under 50% off and 85% right in sign). Trends between faces are barely tested. No measured case had a halogen, a precursor or a large ligand, or was on Mo or a compound.", "That check is of clean faces. Among spectators only two values were checked, water's binding among O on Ru and CO's barrier to burning among O on Rh (with 0.44 of a layer, against the measured 0.5), and the mean absolute error was 0.18 eV (20% of the mean size) in rev-vdW-DF2, 0.33 (37%) in r²SCAN+rVV10, 0.18 (21%) in optB88-vdW and 0.27 (30%) in RPBE. These are too few for a pass.", "A lower arrangement may exist. A fragment that is no step's reactant has seldom had such a start.", "Of 161 random states and tops on covered faces, a search twice as long from another seed found one lower by over 0.1 eV for 29 (18%), by 1.12 eV at most, and only a higher one for 25. It found one for 1 of the 2 that had none.", "In 14 random cases with no spin in the narrower cells, VASP's r²SCAN+rVV10 gave the saddles' heights over their two ends within 0.008 eV of this program's on average (1.0% of their mean size), and 0.04 eV at worst."], "search": "The learned potential PET-MAD relaxed 56 starts, and then 32 changes to the lowest. Some were set aside, as it broke up (5 starts); it bonded to a spectator (1 start); a spectator rose out of contact with the slab (1 start). Another learned potential relaxed the lowest again. DFT relaxed 5 of the proposed structures.", "reaction": "4 CH4(g) → CH2CCHC* + 6.5 H2(g)", "its_energy_eV": {"covered": {"rev-vdW-DF2": 4.88, "r²SCAN+rVV10": 5.2, "optB88-vdW": 5.05, "RPBE": 6.68, "range": "1.80 eV, 33% of their mean size (0.32 eV without RPBE)", "signs": "agree"}, "clean": {"rev-vdW-DF2": 3.34, "r²SCAN+rVV10": 3.71, "optB88-vdW": 3.48, "RPBE": 4.84}}, "rise_from_the_clean_face_eV": {"rev-vdW-DF2": 1.54, "r²SCAN+rVV10": 1.49, "optB88-vdW": 1.57, "RPBE": 1.84, "range": "0.35 eV, 22% of their mean size (0.08 eV without RPBE)", "signs": "agree"}, "in_rev-vdW-DF2": {"bonded": "C to 3 Ru (×2); C to 1 Ru (×2)", "bonded_on_the_clean_face": "C to 3 Ru; C to 1 Ru (×2); C to 2 Ru", "bonds_to_the_slab_Å": {"C1–Ru(s)": [1.99, 2.0, 2.02], "C2–Ru(s)": [2.19], "C4–Ru(s)": [2.11, 2.26, 2.41], "C5–Ru(s)": [2.17]}, "own_bonds_Å": {"C1–C2": 1.42, "C2–H3": 1.1, "C2–C4": 1.45, "C4–C5": 1.44, "C5–H6": 1.09, "C5–H7": 1.1}, "bader_charge_e": -0.58, "bader_charges_e": {"C1": -0.39, "C2": -0.05, "H3": 0.1, "C4": -0.23, "C5": -0.14, "H6": 0.08, "H7": 0.05}, "work_function_eV": {"the_layer_alone": 6.38, "with_it": 5.72}, "wavenumbers_cm-1": "214 269 325 396 449 498 542 583 671 674 827 912 925 1075 1141 1240 1295 1399 2981 3036 3061", "to_the_nearest_spectators_Å": ["C4–O(l) 2.73", "C4–O(l) 2.82", "C1–O(l) 2.83"], "structure_Å": "C1 0.00 0.00 1.19; C2 -0.92 -0.74 1.99; H3 -1.53 -0.26 2.77; C4 -1.18 -2.10 1.58; C5 -2.30 -2.89 2.03; H6 -2.08 -3.91 2.37; H7 -3.06 -2.38 2.62; Ru(s) -1.36 -0.66 -0.16; Ru(s) 1.46 -0.68 0.03; Ru(s) 0.08 1.66 0.09; Ru(s) 0.05 -2.97 0.10; Ru(s) -2.64 -2.99 -0.12; O(l) 1.52 -2.30 1.25; O(l) 0.08 -4.60 1.22; O(l) -1.33 2.50 1.24"}, "run_times": ["a search for a fragment's layers with the learned potential PET-MAD (82 atoms): 707 s on 16 vCPUs (AMD EPYC).", "anneals by molecular dynamics, and relaxations with a learned potential, and not DFT (74 atoms): 107 s on one shared H100.", "relaxations with a learned potential, and not DFT, 2 runs (74 to 81 atoms): 1 s each on one shared H100.", "rev-vdW-DF2 relaxation of a slab in our DFT code, 10 runs (74 to 81 atoms): 36 to 366 s each on 16 vCPUs (AMD EPYC, Intel Xeon).", "rev-vdW-DF2 single point on a slab in our DFT code, with a search for lower electronic states, 4 runs (74 to 81 atoms): 19 to 251 s each on 16 vCPUs (AMD EPYC).", "a search for a fragment's poses with the learned potential PET-MAD (71 atoms): 142 s on 16 vCPUs (AMD EPYC).", "a search for a fragment's poses among spectators with the learned potential PET-MAD (81 atoms): 294 s on 16 vCPUs (Intel Xeon).", "r²SCAN+rVV10 single point on a slab in our DFT code, with a search for lower electronic states, 2 runs (74 to 81 atoms): 116 to 198 s each on 16 vCPUs (AMD EPYC).", "optB88-vdW single point on a slab in our DFT code, with a search for lower electronic states, 2 runs (74 to 81 atoms): 38 to 195 s each on 16 vCPUs (AMD EPYC, Intel Xeon).", "RPBE single point on a slab in our DFT code, with a search for lower electronic states, 2 runs (74 to 81 atoms): 33 to 68 s each on 16 vCPUs (AMD EPYC).", "rev-vdW-DF2 force constants of an adsorbate by finite differences in our DFT code, 2 runs (81 atoms): 292 to 505 s each on 16 vCPUs (AMD EPYC, Intel Xeon)."]}